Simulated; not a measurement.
{"formula": "YbZn2As2", "space_group": "P-3m1", "property": "Seebeck coefficient against doping and temperature", "of": {"carriers": "holes"}, "method": {"name": "Boltzmann equation at a constant relaxation time, on r²SCAN's bands with spin–orbit coupling", "program": "The DFT code and BoltzTraP2 26.3.1", "known_error": "In our tests on six undoped semimetals at 300 K, it had the wrong sign in four, and missed the measured coefficients by 9 to 177 μV/K. In later tests with the DFT code on ScAs and WSi₂, whose bands overlap by over 1 eV, it had the right signs, and missed their small coefficients by up to 7 μV/K. Our only test on a doped crystal whose bands overlap by over 0.1 eV in r²SCAN was Cu₃SbSe₄, which is really a semiconductor, and there it missed measured coefficients by up to 340 μV/K."}, "notes": ["BoltzTraP2 interpolated the bands from 716 k-points that symmetry leaves distinct, and misses further points near the edges by about 1 meV.", "Each mass is that of one parabolic band with as many holes and the same conductivity or Seebeck coefficient. Those are of the holes alone, and count the undoped crystal's own among them.", "The values without an axis are for grains of all orientations side by side.", "While one sign of carrier conducts, the coefficient depends on how the relaxation time changes with energy, and not on its length. The second set of values has scattering in proportion to the density of states, which in doped crystals missed measurements by more, nearly always falling short, and sometimes had the wrong sign. Among undoped semimetals it had the measured sign in CoSi, NbP, NbAs, TaAs and ScAs, but on r²SCAN's bands not in Fe₂VAl.", "Doping only moves the Fermi level in the static crystal's bands, which is crude at 10²¹ per cm³. Phonon drag and polarons are left out, and whether the crystal can be so doped or so heated isn't calculated.", "The remaining notes are on the crystal's structure and ground state.", "r²SCAN binds trivalent Yb too weakly, by about 0.6 eV for each Yb atom beyond its usual error, and divalent YbCl₂ by 0.4, in our tests against measurement."], "caution": "Some of these results are doubtful; see the notes after them.", "values": {"net_doping_per_cm3": [1e+18, 1e+19, 1e+20, 1e+21], "seebeck_coefficient_microvolt_per_K": {"300 K": [-50, -50, -51, -54], "600 K": [-73, -73, -74, -81], "900 K": [-82, -82, -83, -90]}, "seebeck_coefficient_with_scattering_by_density_of_states_microvolt_per_K": {"300 K": [-106, -107, -113, -150], "600 K": [-60, -60, -63, -83], "900 K": [-53, -53, -54, -65]}, "seebeck_coefficient_by_axis_microvolt_per_K": {"a": {"300 K": [-53, -53, -53, -58], "600 K": [-76, -76, -77, -84], "900 K": [-85, -85, -86, -93]}, "c": {"300 K": [-25, -25, -24, -16], "600 K": [-44, -44, -45, -48], "900 K": [-42, -42, -43, -49]}}, "conductivity_over_relaxation_time_1e18_per_ohm_m_s": {"300 K": [46, 46, 44, 36], "600 K": [79, 79, 77, 65], "900 K": [110, 110, 110, 99]}, "conductivity_over_relaxation_time_by_axis_1e18_per_ohm_m_s": {"a": {"300 K": [63, 62, 61, 49], "600 K": [110, 110, 110, 90], "900 K": [160, 160, 160, 140]}, "c": {"300 K": [12, 12, 12, 11], "600 K": [18, 18, 17, 16], "900 K": [21, 21, 21, 19]}}, "undoped_seebeck_coefficient_microvolt_per_K": {"300 K": -50, "600 K": -73, "900 K": -82}, "undoped_seebeck_coefficient_with_scattering_by_density_of_states_microvolt_per_K": {"300 K": -106, "600 K": -60, "900 K": -53}, "undoped_seebeck_coefficient_by_axis_microvolt_per_K": {"a": {"300 K": -53, "600 K": -76, "900 K": -85}, "c": {"300 K": -25, "600 K": -44, "900 K": -42}}, "undoped_conductivity_over_relaxation_time_1e18_per_ohm_m_s": {"300 K": 46, "600 K": 79, "900 K": 110}, "undoped_conductivity_over_relaxation_time_by_axis_1e18_per_ohm_m_s": {"a": {"300 K": 63, "600 K": 110, "900 K": 160}, "c": {"300 K": 12, "600 K": 18, "900 K": 21}}, "undoped_carriers_of_each_sign_per_cm3": {"300 K": 4.7e+20, "600 K": 8.7e+20, "900 K": 1.4e+21}, "fermi_level_below_the_valence_band_top_eV": {"300 K": [0.03, 0.03, 0.04, 0.06], "600 K": [-0.05, -0.05, -0.04, -0.01], "900 K": [-0.12, -0.12, -0.12, -0.09]}, "conductivity_mass_in_electron_masses": {"300 K": [6.4, 6.4, 6.6, 8.9], "600 K": [26, 26, 26, 29], "900 K": [55, 55, 55, 57]}, "seebeck_mass_in_electron_masses": {"300 K": [5.0, 5.0, 5.1, 5.7], "600 K": [7.7, 7.7, 7.7, 7.7], "900 K": [7.8, 7.8, 7.8, 7.7]}, "overlap_of_these_bands_eV": 0.16}, "structure": {"cell": {"a": 4.155, "c": 6.818}, "sites": [["Yb", "1a", 0, 0, 0], ["Zn", "2d", "1/3", "2/3", 0.365], ["As", "2d", "1/3", "2/3", 0.7444]], "relaxed_in": "r²SCAN", "starting_structure": "a calculated one from the Materials Project"}, "ground_state": {"method": "r²SCAN", "program": "dft", "energy_above_hull_meV_per_atom": 0, "magnetic_order": "none"}, "notes_on_the_results": {"notes": ["The undoped crystal's own electrons and holes change the coefficient by 10 μV/K or more up to 10²¹ per cm³ at 300 K, up to 10²¹ at 600 K and up to 10²¹ at 900 K, and the second set's often at heavier doping and lower temperature too. Those values, of which some even have their sign reversed, hang on the overlap, and on giving electrons and holes the same relaxation time. r²SCAN can close a real gap. HSE06 gives these bands a gap of 0.55 eV.", "The holes are so heavy that they may hop rather than move in bands, which the calculation assumes.", "The bands have an overlap of 0.16 eV, against an overlap of 0.18 eV without spin–orbit coupling. A narrow gap or an overlap can change much with the method, and these results with it. r²SCAN puts empty f bands too low and filled ones too high, so these results would be unreliable if the narrow f bands of Yb lay near a band edge, which this calculation doesn't tell.", "Within 0.3 eV of their top, the valence bands have maxima at Γ (one valley), at Γ (one valley, 0.05 eV lower), at Γ (one valley, 0.14 eV lower) and at H (one valley, 0.22 eV lower). Valleys with a barrier of under 15 meV between them count as one.", "The holes are so heavy that their band is probably the f band of Yb, so these values are unreliable.", "If the real crystal has a gap, even HSE06 may leave it too narrow or closed, since the structure was relaxed without one, which can move the bonds that set it.", "The undoped values hang on the overlap, and the coefficient above all on the assumption that electrons and holes have the same relaxation time.", "No doping that was calculated gives the coefficient the carriers' own sign, so they have no power factor.", "The remaining notes are on the crystal's structure and ground state.", "r²SCAN puts ytterbium's filled 4f states too high, which often closes a gap. In that functional the crystal's electrons nearly fill whole bands, so the real one may well be a semiconductor.", "Spin–orbit coupling takes the ground state's density of states at the Fermi level from 0.14 to 1.52 per eV per atom. So large a change may come from a sharp peak, and is then unreliable."]}, "run_times": {"this_property": ["r²SCAN+SOC single point with band energies, 4 runs (5 atoms, 600 k-points): from 14 s (bands at 54 k-points) to 29 s (bands at 254 k-points) on 16 vCPUs (Intel Xeon), summing to 96 s.", "BoltzTraP2, band interpolation and Boltzmann transport (5 atoms, 9 bands, 716 irreducible k-points): 35 s on 4 vCPUs (AMD EPYC).", "BoltzTraP2, band interpolation and search for valleys (5 atoms, 9 bands, 716 irreducible k-points): 32 s on 4 vCPUs (AMD EPYC).", "Together these used 30 vCPU-minutes."]}}